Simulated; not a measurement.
{"formula": "CaPb4Se5", "space_group": "I4/mmm", "property": "relaxed structure and formation energy", "method": {"name": "r²SCAN+rVV10", "program": "dft"}, "notes": ["A learned potential took the relaxation's first steps, and DFT finished it. No distortion of lower symmetry was looked for, except any that an order of spins or orbitals brings, so the crystal may be unstable against one.", "The values with spin–orbit coupling rest on a further run, with no atom moved. All the others leave it out. In our tests on four compounds of Pb, formation energies lay 0.12 eV per atom below measured enthalpies on average without the coupling, and 0.03 below with it.", "The hull is built from a list of measured and predicted phases of these elements, in the same method. Most of those were relaxed by a learned potential and then loosely by DFT, which in a few left the potential's cell as it was.", "Without spin–orbit coupling, which lowers free atoms of Tl, Pb, Bi and Po, the cohesive energy is too high.", "A label such as Pb1 counts that element's sites, in the structure's order.", "The formation energy is relative to fcc Ca, fcc Pb and trigonal Se.", "Our list of phases has no other structure of this formula, so none was compared.", "Its two gaps alone don't show whether spin–orbit coupling has inverted the bands.", "Without spin–orbit coupling, the gap in r²SCAN+rVV10 of a compound of Pb, Bi or Po can be far wider than the real one, as it is in PbTe and Bi₂Te₃.", "With spin–orbit coupling a gap in r²SCAN+rVV10 is usually too narrow, unless the bands are inverted, so it needn't be nearer the real one than the gap without."], "structure": {"cell": {"a": 4.316, "c": 30.54}, "sites": [["Ca", "2a", 0, 0, 0], ["Pb", "4e", 0, 0, 0.1997], ["Pb", "4e", 0, 0, 0.4011], ["Se", "2b", 0, 0, 0.5], ["Se", "4e", 0, 0, 0.097], ["Se", "4e", 0, 0, 0.2995]], "relaxed_in": "r²SCAN+rVV10", "before_relaxation": {"source": "a calculated one from the Alexandria database", "space_group": "I4/mmm", "cell": {"a": 4.361, "c": 30.831}, "sites": [["Ca", "2a", 0, 0, 0], ["Pb", "4e", 0, 0, 0.1998], ["Pb", "4e", 0, 0, 0.4013], ["Se", "2b", 0, 0, 0.5], ["Se", "4e", 0, 0, 0.0969], ["Se", "4e", 0, 0, 0.2997]]}}, "values": {"formation_energy_eV_per_atom": -0.993, "energy_above_hull_meV_per_atom": 9, "cohesive_energy_eV_per_atom": 3.81, "band_gap_eV": 0.93, "gap_is_direct": false, "least_direct_gap_eV": 0.97, "density_g_per_cm3": 7.38, "volume_Å3_per_atom": 28.44, "magnetic_order": "none", "formation_energy_with_spin_orbit_eV_per_atom": -0.907, "band_gap_with_spin_orbit_eV": 0.37, "least_direct_gap_with_spin_orbit_eV": 0.37, "dimensions_of_bonding": 3, "is_polar": false, "nearest_neighbours_Å": {"Ca–Se": 2.96, "Pb–Se": 3.02}, "neighbours": {"Ca": "6 Se (2 at 2.96 and 4 at 3.05 Å) [CaSe₆ octahedron]", "Pb1": "6 Se (5 at 3.05 and 1 at 3.14 Å) [PbSe₆ octahedron]", "Pb2": "6 Se (1 at 3.02, 4 at 3.05 and 1 at 3.10 Å) [PbSe₆ octahedron]", "Se1": "2 Pb at 3.02 Å and 4 Ca at 3.05 Å", "Se2": "1 Ca at 2.96 Å and 5 Pb (4 at 3.05 and 1 at 3.14 Å)", "Se3": "6 Pb (5 at 3.05 and 1 at 3.10 Å)"}, "lowest_mixture_of_other_formulas": [{"formula": "PbSe", "space_group": "Fm-3m", "share_of_atoms": 0.8, "formation_energy_eV_per_atom": -0.669, "structure_is_from": "the Materials Project"}, {"formula": "CaSe", "space_group": "Fm-3m", "share_of_atoms": 0.2, "formation_energy_eV_per_atom": -2.337, "structure_is_from": "the Materials Project"}], "energy_above_that_mixture_meV_per_atom": 9}, "notes_on_the_results": {"notes": ["Through its 6 Se, Ca shares edges with 4 Ca and 8 Pb, and corners with 4 Ca (Ca–Se–Ca 180°) and 2 Pb. Through its 6 Se, Pb1 shares edges with 12 Pb, and corners with 1 Ca and 5 Pb (Pb–Se–Pb 179 to 180°). Through its 6 Se, Pb2 shares edges with 4 Ca and 8 Pb, and corners with 6 Pb (Pb–Se–Pb 178 to 180°).", "The relaxed crystal is itself among the listed phases, one from Alexandria.", "No moments survive from a start with parallel spins.", "The band gap is indirect, from a point near k = (0.47, 0, 0) to the zone-boundary point k = (0.5, 0, 0.5). At their nearest, the two edges' k-points lie 0.11 Å⁻¹ apart. The least direct gap lies at a point near k = (0.49, 0, 0.36). Here k is in the reciprocal axes of the conventional cell."], "on_the_method": {"known_error": "On compounds with a large volume per atom in our tests, it missed measured formation enthalpies by 0.06 eV per atom and volumes by 1.7% on average. Its competing phases and elements may have used any of our builds. Put on one zero, their energies agreed within 0.13 meV per atom in nine of ten, but about one magnetic run in fifty ended in another state."}}, "run_times": {"relaxation_and_ground_state": ["The learned potential PET-MAD, first guess at the structure, which DFT may not use (10 atoms): 10 s on 4 vCPUs (AMD EPYC).", "r²SCAN+rVV10 single point, 3 runs (10 atoms): from 9 s (25 k-points) to 22 s (144 k-points) on 4 vCPUs (Intel Xeon), summing to 53 s.", "r²SCAN+rVV10 relaxation (10 atoms, 49 k-points, 6 steps): 28 s on 4 vCPUs (Intel Xeon).", "r²SCAN+rVV10 single point with band energies, 4 runs (10 atoms, 49 k-points): from 15 s (bands at 17 k-points) to 26 s (bands at 34 k-points) on 4 vCPUs (Intel Xeon), summing to 78 s.", "r²SCAN+rVV10+SOC single point with band energies, 2 runs (10 atoms, 25 k-points): 10 s (with a search for the band edges over many further k-points) and 11 s (bands at 12 k-points) on 16 vCPUs (Intel Xeon).", "Together these used 17 vCPU-minutes."]}}